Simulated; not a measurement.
{"formula": "Y2Au2Si3", "space_group": "Cmcm", "property": "relaxed structure and formation energy", "method": {"name": "r²SCAN", "program": "our DFT code", "known_error": "On alloys and other crystals with few anions or none in our tests, it missed measured formation enthalpies by 0.05 eV per atom and volumes by 1.5% on average. Its competing phases and elements may have used any of our builds. Put on one zero, their energies agreed within 0.13 meV per atom in nine of ten, but about one magnetic run in fifty ended in another state."}, "notes": ["A learned potential took the relaxation's first steps, and DFT finished it. No distortion of lower symmetry was looked for, except any that an order of spins or orbitals brings, so the crystal may be unstable against one.", "The values with spin–orbit coupling rest on a further run, with no atom moved. All the others leave it out. In our tests on six compounds, our DFT code and VASP differed by 0.01 eV per atom on average in the coupling's effect on the formation energy.", "The hull is built from a list of measured and predicted phases of these elements, in the same method. Most of those were relaxed by a learned potential and then loosely by DFT, which in a few left the potential's cell as it was.", "In our tests the cohesive energies of 22 transition metals missed by 0.4 eV per atom on average, and a compound carries its elements' errors in proportion.", "The states at the Fermi level are averaged over about 0.1 eV.", "A label such as Y1 counts that element's sites, in the structure's order.", "The formation energy is relative to hcp Y (ferromagnetic in r²SCAN, unlike the real metal; the moments lower that metal by about 40 meV per Y atom), fcc Au and diamond Si.", "Our list of phases has no other structure of this formula, so none was compared."], "structure": {"cell": {"a": 4.279, "b": 18.066, "c": 6.897}, "sites": [["Y", "4c", 0, 0.0506, 0.25], ["Y", "4c", 0, 0.8472, 0.25], ["Au", "8f", 0, 0.3156, 0.549], ["Si", "4c", 0, 0.2233, 0.25], ["Si", "8f", 0, 0.4434, 0.0773]], "relaxed_in": "r²SCAN", "before_relaxation": {"source": "a calculated one from the Alexandria database", "space_group": "Cmcm", "cell": {"a": 4.291, "b": 18.128, "c": 6.952}, "sites": [["Y", "4c", 0, 0.0506, 0.25], ["Y", "4c", 0, 0.8482, 0.25], ["Au", "8f", 0, 0.3152, 0.5487], ["Si", "4c", 0, 0.2233, 0.25], ["Si", "8f", 0, 0.4436, 0.0778]]}}, "values": {"formation_energy_eV_per_atom": -0.732, "energy_above_hull_meV_per_atom": 61, "cohesive_energy_eV_per_atom": 4.89, "band_gap_eV": 0.0, "states_at_fermi_level_per_eV_per_atom": 0.26, "unenhanced_sommerfeld_coefficient_mJ_per_K2_per_mol_of_atoms": 0.6, "density_g_per_cm3": 8.17, "volume_Å3_per_atom": 19.04, "magnetic_order": "none", "formation_energy_with_spin_orbit_eV_per_atom": -0.748, "band_gap_with_spin_orbit_eV": 0.0, "states_at_fermi_level_with_spin_orbit_per_eV_per_atom": 0.26, "dimensions_of_bonding": 3, "is_polar": false, "nearest_neighbours_Å": {"Si–Si": 2.31, "Au–Si": 2.47, "Y–Si": 3.0}, "neighbours": {"Y1": "9 Si (4 at 3.11 and 5 at 3.12 Å), 4 Au at 3.51 Å and 1 Y at 3.68 Å", "Y2": "6 Si (4 at 3.00 and 2 at 3.10 Å), 6 Au (4 at 3.03 and 2 at 3.25 Å) and 1 Y at 3.68 Å [2 more Si at 3.68 Å]", "Au": "4 Si (1 at 2.47, 2 at 2.64 and 1 at 2.65 Å), 1 Au at 2.77 Å and 5 Y (2 at 3.03, 1 at 3.25 and 2 at 3.51 Å) [2 more Au at 3.26 Å]", "Si1": "6 Au (4 at 2.64 and 2 at 2.65 Å) and 3 Y (2 at 3.10 and 1 at 3.12 Å) [2 more Y at 3.68 Å]", "Si2": "2 Si at 2.31 and 2.38 Å, 1 Au at 2.47 Å and 6 Y (2 at 3.00, 2 at 3.11 and 2 at 3.12 Å)"}, "lowest_mixture_of_other_formulas": [{"formula": "Y3Au4Si4", "space_group": "Immm", "share_of_atoms": 0.524, "formation_energy_eV_per_atom": -0.793, "structure_is_from": "OQMD"}, {"formula": "Y3Au2Si4", "space_group": "C2/m", "share_of_atoms": 0.429, "formation_energy_eV_per_atom": -0.88, "structure_is_from": "OQMD"}, {"formula": "Si", "share_of_atoms": 0.048}], "energy_above_that_mixture_meV_per_atom": 61}, "notes_on_the_results": {"notes": ["No lower state came from starting with parallel spins.", "Its electrons could fill whole bands, but these overlap the next by at least 0.70 eV."]}, "run_times": {"relaxation_and_ground_state": ["The learned potential PET-MAD, first guess at the structure, which DFT may not use (14 atoms): 16 s on 4 vCPUs (AMD EPYC).", "Our DFT code, r²SCAN single point, 4 runs (14 atoms): from 13 s (120 k-points, light settings) to 24 s (120 k-points, spin-polarised, light settings) on 4 vCPUs (AMD EPYC), summing to 74 s.", "Our DFT code, r²SCAN single point (14 atoms, 360 k-points): 11 s on 16 vCPUs (AMD EPYC).", "Our DFT code, r²SCAN relaxation, 2 runs (14 atoms): 15 s (162 k-points, 5 steps) and 15 s (360 k-points, 4 steps) on 16 vCPUs (AMD EPYC).", "Our DFT code, r²SCAN single point with band energies, 3 runs (14 atoms, 162 k-points): from 10 s (bands at 41 k-points) to 28 s (bands at 493 k-points) on 16 vCPUs (AMD EPYC), summing to 51 s.", "Our DFT code, r²SCAN single point with band energies (14 atoms, 162 k-points, bands at 17 k-points): 20 s on 4 vCPUs (AMD EPYC).", "Our DFT code, r²SCAN single point with density of states (14 atoms, 100 k-points, 800-point k-mesh for the density of states): 11 s on 16 vCPUs (AMD EPYC).", "Our DFT code, r²SCAN+SOC single point with density of states (14 atoms, 100 k-points, 800-point k-mesh for the density of states): 43 s on 16 vCPUs (AMD EPYC).", "Together these used 46 vCPU-minutes."]}}